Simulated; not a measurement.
{"formula": "SrRhPdSnSb", "space_group": "P4/nmm", "property": "Bader charges", "method": {"name": "r²SCAN, with Bader's analysis of the density", "program": "our DFT code", "known_error": "In our tests on over 100 crystals, our DFT code's and VASP's mean charges of an element differed by 0.01 e in the median, and by about 0.3 e at most, in perchlorates, where our DFT code's match a calculation with all the electrons."}, "notes": ["A Bader charge is not an oxidation state: in a salt it's usually smaller, and in an alloy it also counts how the atoms share the space.", "Our own script averages the atoms' charges, and gives any maximum of the density on a bond between two like atoms of a non-metal or metalloid to those atoms.", "Electrons between the atoms, as in an electride, count as an atom's unless the density has a maximum there.", "The values leave out spin–orbit coupling."], "values": {"mean_charges_e": {"Sr": 1.42, "Rh": -1.05, "Pd": -0.56, "Sn": 0.28, "Sb": -0.09}, "mean_basin_volumes_Å3": {"Sr": 19.0, "Rh": 24.2, "Pd": 21.7, "Sn": 22.6, "Sb": 25.8}}, "structure": {"origin_choice": 2, "cell": {"a": 4.622, "c": 10.609}, "sites": [["Sr", "2c", 0.25, 0.25, 0.2425], ["Rh", "2c", 0.25, 0.25, 0.6242], ["Pd", "2a", 0.75, 0.25, 0], ["Sn", "2b", 0.75, 0.25, 0.5], ["Sb", "2c", 0.25, 0.25, 0.8672]], "relaxed_in": "r²SCAN", "starting_structure": "a calculated one from the Open Quantum Materials Database"}, "ground_state": {"method": "r²SCAN", "program": "our DFT code", "energy_above_hull_meV_per_atom": 19, "magnetic_order": "none"}, "run_times": {"this_property": ["Our DFT code, r²SCAN single point with Bader charges (10 atoms, 384 k-points): 59 s on 4 vCPUs (Intel Xeon)."]}}